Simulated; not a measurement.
{"formula": "C8H20N6S2", "space_group": "Cc", "property": "refractive index and optical absorption", "method": {"name": "r²SCAN+rVV10 by independent particles, moved to HSE06's gap, without excitons, local fields, phonons or spin–orbit coupling", "program": "dft", "known_error": "In our tests on three crystals of molecules or rare-gas atoms the refractive index was 6 to 9% too high, partly because their relaxed cells are denser than the measured ones."}, "notes": ["The onsets rest on HSE06's gap, which is too narrow in such crystals, and leave out excitons, which lower a real edge and so take back much of that error, or reverse it. In our two tests, that gap lay 0.3 and 0.4 eV above the measured edge of absorption.", "Coordinates of k are in the reciprocal axes of the conventional cell.", "The remaining notes are on the crystal's structure and ground state.", "In a crystal of molecules, the gap in r²SCAN+rVV10 was typically 35 to 45% narrower than by G₀W₀ in our tests."], "caution": "Some of these results are doubtful; see the notes after them.", "structure": {"cell": {"a": 9.51, "b": 7.639, "c": 17.865, "beta": 95.4}, "sites": [["C", "4a", 0, 0.0296, 0], ["C", "4a", 0.0341, 0.1024, 0.1543], ["C", "4a", 0.1292, 0.1895, 0.099], ["C", "4a", 0.134, 0.1723, 0.6234], ["C", "4a", 0.2143, 0.0882, 0.561], ["C", "4a", 0.2901, 0.3335, 0.2937], ["C", "4a", 0.3761, 0.1588, 0.8799], ["C", "4a", 0.4187, 0.4248, 0.0565], ["H", "4a", 0.0101, 0.0455, 0.4486], ["H", "4a", 0.0867, 0.0989, 0.2115], ["H", "4a", 0.0854, 0.3145, 0.0782], ["H", "4a", 0.1093, 0.3095, 0.6109], ["H", "4a", 0.1962, 0.1665, 0.678], ["H", "4a", 0.1791, 0.3363, 0.3854], ["H", "4a", 0.2348, 0.2145, 0.1262], ["H", "4a", 0.1964, 0.3048, 0.8726], ["H", "4a", 0.2168, 0.1764, 0.513], ["H", "4a", 0.2251, 0.1746, 0.955], ["H", "4a", 0.3235, 0.0559, 0.581], ["H", "4a", 0.3223, 0.1879, 0.3899], ["H", "4a", 0.3155, 0.5171, 0.5631], ["H", "4a", 0.3469, 0.2971, 0.7816], ["H", "4a", 0.4028, 0.2894, 0.0381], ["H", "4a", 0.4297, 0.3162, 0.2133], ["H", "4a", 0.434, 0.328, 0.656], ["H", "4a", 0.4635, 0.176, 0.2923], ["H", "4a", 0.4471, 0.3472, 0.4842], ["H", "4a", 0.4949, 0.1553, 0.7907], ["N", "4a", 0.1427, 0.0737, 0.0342], ["N", "4a", 0.2577, 0.2755, 0.3603], ["N", "4a", 0.2581, 0.2199, 0.9047], ["N", "4a", 0.4017, 0.267, 0.264], ["N", "4a", 0.4091, 0.2085, 0.8122], ["N", "4a", 0.5007, 0.4215, 0.1306], ["S", "4a", 0.1874, 0.4882, 0.245], ["S", "4a", 0.4859, 0.0207, 0.9345]], "relaxed_in": "r²SCAN+rVV10", "starting_structure": "a measured one from the Crystallography Open Database"}, "values": {"refractive_index_at_long_wavelengths": 1.69, "electronic_permittivity": 2.87, "refractive_index_at_589_nm": 1.72, "refractive_index_at_589_nm_by_polarisation": {"along b": 1.71, "at 47° from a": 1.71, "at 42° from c": 1.75}, "birefringence_at_long_wavelengths": 0.037, "birefringence_at_589_nm": 0.038, "abbe_number": 37, "onset_of_direct_absorption_at_1_per_μm_eV": 4.78, "onset_above_band_gap_eV": 0.08, "onset_of_direct_absorption_at_10_per_μm_eV": 5.59, "direct_absorption_at_589_nm_per_μm": 0, "efficiency_of_an_ideal_solar_cell_0.5_μm_thick_by_direct_absorption_percent": 0.0}, "ground_state": {"method": "r²SCAN+rVV10", "program": "dft", "energy_above_hull_meV_per_atom": 122, "magnetic_order": "none"}, "notes_on_the_results": {"notes": ["Every transition is moved up by 1.04 eV, which makes the least direct gap 4.72 eV, as in HSE06. That is also its band gap, to within 0.02 eV.", "The transition across r²SCAN+rVV10's least direct gap, at the zone-boundary point k = (0.5, 0.5, 0), is forbidden or nearly so: its Kane energy 2|p|²/m is under 0.01 eV. The first transition at that point whose mean Kane energy is 1 eV or more lies 1.56 eV higher.", "Some polarisation reaches 1 per μm at 4.75 eV, but from 4.97 to 5.20 eV none does, and only at 5.23 eV do they all. The first polarisation lies at 48° from c and the last at 40° from a, 8° apart. In between, the strongest absorption falls back to 0.54 per μm, at 5.04 eV.", "Up to 12 eV, the mean ε₂, smoothed by 0.1 eV, has 5 peaks, of which the lowest in energy and the most prominent are 2.2 at 5.9 eV, 2.3 at 7.1 eV, 1.8 at 8.0 eV and 3.1 at 11.5 eV.", "A weaker band lies below the main absorption, and the onset at 1 per μm may be either's.", "The remaining notes are on the crystal's structure and ground state.", "Its volume ends 7% smaller than in the measured structure from which it began. The calculation leaves out thermal and zero-point expansion."]}, "run_times": {"this_property": ["HSE06 single point with band energies (72 atoms, 9 k-points, bands at 5 k-points): 72 s on 16 vCPUs (Intel Xeon).", "r²SCAN+rVV10 single point with independent-particle optics (72 atoms, 30 k-points, 258 bands, k·p interpolation between the k-points): 1.9 min on 16 vCPUs (Intel Xeon).", "r²SCAN+rVV10 single point with independent-particle optics (72 atoms, 30 k-points, 1 k-point for the optics, 105 empty bands): 51 s on 16 vCPUs (Intel Xeon).", "Together these used 63 vCPU-minutes."]}}